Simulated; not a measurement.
{"formula": "Sc5CoPd2", "space_group": "Pbam", "property": "relaxed structure and formation energy", "method": {"name": "r²SCAN", "program": "dft", "known_error": "On magnetic metals in our tests, it missed measured formation enthalpies by 0.08 eV per atom and volumes by 2% on average. Its competing phases and elements may have used any of our builds. Put on one zero, their energies agreed within 0.13 meV per atom in nine of ten, but about one magnetic run in fifty ended in another state."}, "notes": ["A learned potential took the relaxation's first steps, and DFT finished it. No distortion of lower symmetry was looked for, except any that an order of spins or orbitals brings, so the crystal may be unstable against one.", "The hull is built from a list of measured and predicted phases of these elements, in the same method. Most of those were relaxed by a learned potential and then loosely by DFT, which in a few left the potential's cell as it was.", "In our tests the cohesive energies of 22 transition metals missed by 0.4 eV per atom on average, and a compound carries its elements' errors in proportion.", "The states at the Fermi level are averaged over about 0.1 eV.", "A label such as Sc1 counts that element's sites, in the structure's order.", "The formation energy is relative to hcp Sc (ferromagnetic in r²SCAN, unlike the real metal; the moments lower that metal by about 40 meV per Sc atom), ferromagnetic fcc Co (lower in r²SCAN than its usual form) and fcc Pd (ferromagnetic in r²SCAN, unlike the real metal; the moments lower that metal by about 10 meV per Pd atom).", "Our list of phases has no other structure of this formula, so none was compared.", "r²SCAN puts the magnetic metals Cr, Fe and Co too low in energy beside many of their compounds, so one that has been made can seem unstable, most of all where that element is among its competing phases. In our tests, the formation energies of CoSb, Co₂P, Zr₂Co, HfCo₂, FeGe, FeSi and Cr₃Si lay about 0.1 to 0.2 eV per atom above measured ones, but those of Pt's alloys with Cr or Fe (CrPt₃, FePt, FePt₃ and Fe₃Pt) lay about as far below.", "r²SCAN can give a metal moments that are too large, or that the real one lacks, and can choose the wrong order."], "caution": "Some of these results are doubtful; see the notes after them.", "structure": {"cell": {"a": 5.897, "b": 11.158, "c": 4.575}, "sites": [["Sc", "2a", 0, 0, 0], ["Sc", "4g", 0.1497, 0.283, 0], ["Sc", "4h", 0.1661, 0.6068, 0.5], ["Co", "2c", 0, 0.5, 0], ["Pd", "4h", 0.1398, 0.8722, 0.5]], "relaxed_in": "r²SCAN", "before_relaxation": {"source": "a calculated one from the Alexandria database", "space_group": "Pbam", "cell": {"a": 6.084, "b": 10.94, "c": 4.563}, "sites": [["Sc", "2a", 0, 0, 0], ["Sc", "4g", 0.1423, 0.2867, 0], ["Sc", "4h", 0.1696, 0.5999, 0.5], ["Co", "2c", 0, 0.5, 0], ["Pd", "4h", 0.1135, 0.8598, 0.5]]}}, "values": {"formation_energy_eV_per_atom": -0.52, "energy_above_hull_meV_per_atom": 51, "cohesive_energy_eV_per_atom": 4.65, "band_gap_eV": 0.0, "states_at_fermi_level_per_eV_per_atom": 0.58, "unenhanced_sommerfeld_coefficient_mJ_per_K2_per_mol_of_atoms": 1.37, "density_g_per_cm3": 5.48, "volume_Å3_per_atom": 18.81, "magnetic_order": "antiferromagnetic", "kind_of_order_is_decided_in_this_method": false, "net_moment_μB_per_formula_unit": 0.0, "dimensions_of_bonding": 3, "is_polar": false, "nearest_neighbours_Å": {"Sc–Co": 2.58, "Sc–Pd": 2.79}, "neighbours": {"Sc1": "4 Pd at 2.82 Å, 2 Co at 2.95 Å and 8 Sc (2 at 3.18, 4 at 3.24 and 2 at 3.28 Å)", "Sc2": "1 Co at 2.58 Å, 4 Pd (2 at 2.79 and 2 at 3.34 Å) and 8 Sc at 3.04 to 3.28 Å", "Sc3": "2 Co at 2.76 Å, 4 Pd at 2.80 to 3.11 Å and 7 Sc at 3.09 to 3.24 Å", "Co": "8 Sc (2 at 2.58, 4 at 2.76 and 2 at 2.95 Å) [cube]", "Pd": "10 Sc at 2.79 to 3.34 Å and 1 Pd at 3.29 Å"}, "shortest_distances_of_other_pairs_Å": {"Co–Pd": 3.43}, "lowest_mixture_of_other_formulas": [{"formula": "Sc2Pd", "space_group": "Fd-3m", "share_of_atoms": 0.562, "formation_energy_eV_per_atom": -0.662, "structure_is_from": "the Materials Project"}, {"formula": "Sc3Co2Pd", "space_group": "P4/mmm", "share_of_atoms": 0.375, "formation_energy_eV_per_atom": -0.53, "structure_is_from": "Alexandria"}, {"formula": "Sc", "share_of_atoms": 0.062}], "energy_above_that_mixture_meV_per_atom": 51}, "notes_on_the_results": {"notes": ["The magnetic order is undecided, since the lowest states are too close to rank with confidence."]}, "run_times": {"relaxation_and_ground_state": ["The learned potential PET-OMat, first guess at the structure, which DFT may not use (16 atoms): 6 s on 4 vCPUs (AMD EPYC).", "r²SCAN single point, 2 runs (16 atoms): 36 s (168 k-points, light settings) and 38 s (36 k-points, spin-polarised) on 4 vCPUs (Intel Xeon).", "r²SCAN single point, 14 runs (spin-polarised): from 10 s (16 atoms, 192 k-points, light settings) to 2.6 min (32 atoms, 105 k-points, light settings) on 16 vCPUs, summing to 9.4 min.", "r²SCAN relaxation (16 atoms, 126 k-points, spin-polarised, 8 steps): 43 s on 16 vCPUs (AMD EPYC).", "r²SCAN single point with band energies (16 atoms, 288 k-points, bands at 246 k-points, spin-polarised): 40 s on 16 vCPUs (AMD EPYC).", "Together these used 3.0 vCPU-hours."]}}